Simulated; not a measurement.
{"formula": "KClO4", "space_group": "Pnma", "property": "Seebeck coefficient against doping and temperature", "of": {"carriers": "holes"}, "method": {"name": "Boltzmann equation at a constant relaxation time, on r²SCAN's bands with spin–orbit coupling", "program": "The DFT code and BoltzTraP2 26.3.1", "known_error": "In our only tests with gaps over 1 eV in r²SCAN, on three oxides and TiCoSb, whose gaps reach 2.2 eV, it fell short of all 14 measured coefficients, typically by a third. Our checks add no k-points between the lines that a note describes, so a value can occasionally be off by several times what they show, above all where many bands cross near an edge, as in a supercell."}, "notes": ["Each mass is that of one parabolic band with as many holes and the same conductivity or Seebeck coefficient.", "The values without an axis are for grains of all orientations side by side.", "While one sign of carrier conducts, the coefficient depends on how the relaxation time changes with energy, and not on its length. The second set of values has scattering in proportion to the density of states, which in doped crystals missed measurements by more, nearly always falling short, and sometimes had the wrong sign.", "Doping only moves the Fermi level in the static crystal's bands, which is crude at 10²¹ per cm³. Phonon drag and polarons are left out, and whether the crystal can be so doped or so heated isn't calculated.", "The remaining notes are on the crystal's structure and ground state.", "The gap in r²SCAN is typically 20 to 30% too narrow, by our tests."], "caution": "Some of these results are doubtful; see the notes after them.", "structure": {"cell": {"a": 8.788, "b": 5.636, "c": 7.238}, "sites": [["K", "4c", 0.1807, 0.25, 0.1593], ["Cl", "4c", 0.0701, 0.25, 0.6874], ["O", "4c", 0.1951, 0.25, 0.5571], ["O", "4c", 0.4264, 0.25, 0.9084], ["O", "8d", 0.0809, 0.0406, 0.8041]], "relaxed_in": "r²SCAN", "starting_structure": "a measured one from the Crystallography Open Database"}, "values": {"net_doping_per_cm3": [1e+18, 1e+19, 1e+20, 1e+21], "seebeck_coefficient_microvolt_per_K": {"300 K": [809, 610, 413, 219], "600 K": [886, 688, 490, 293], "900 K": [923, 724, 526, 328]}, "seebeck_coefficient_with_scattering_by_density_of_states_microvolt_per_K": {"300 K": [754, 555, 357, 165], "600 K": [852, 653, 455, 259], "900 K": [905, 707, 509, 312]}, "seebeck_coefficient_by_axis_microvolt_per_K": {"a": {"300 K": [845, 647, 449, 253], "600 K": [902, 704, 506, 307], "900 K": [934, 736, 538, 339]}, "b": {"300 K": [796, 598, 400, 204], "600 K": [878, 680, 482, 285], "900 K": [920, 721, 523, 325]}, "c": {"300 K": [813, 615, 418, 227], "600 K": [890, 692, 493, 296], "900 K": [921, 722, 524, 325]}}, "conductivity_over_relaxation_time_1e18_per_ohm_m_s": {"300 K": [0.0022, 0.022, 0.22, 2.0], "600 K": [0.0012, 0.012, 0.12, 1.2], "900 K": [0.00087, 0.0087, 0.087, 0.85]}, "conductivity_over_relaxation_time_by_axis_1e18_per_ohm_m_s": {"a": {"300 K": [0.00091, 0.0091, 0.091, 0.88], "600 K": [0.00061, 0.0061, 0.061, 0.59], "900 K": [0.00046, 0.0046, 0.046, 0.45]}, "b": {"300 K": [0.0035, 0.035, 0.34, 3.1], "600 K": [0.0017, 0.017, 0.17, 1.6], "900 K": [0.0012, 0.012, 0.12, 1.2]}, "c": {"300 K": [0.0023, 0.023, 0.23, 2.1], "600 K": [0.0013, 0.013, 0.13, 1.3], "900 K": [0.00095, 0.0095, 0.095, 0.93]}}, "fermi_level_below_the_valence_band_top_eV": {"300 K": [-0.19, -0.13, -0.07, -0.01], "600 K": [-0.44, -0.33, -0.21, -0.08], "900 K": [-0.71, -0.53, -0.35, -0.17]}, "conductivity_mass_in_electron_masses": {"300 K": [13, 13, 13, 14], "600 K": [23, 23, 23, 24], "900 K": [32, 32, 32, 33]}, "seebeck_mass_in_electron_masses": {"300 K": [12, 12, 11, 11], "600 K": [10, 10, 10, 10], "900 K": [9.3, 9.3, 9.2, 9.1]}, "highest_power_factor_over_relaxation_time_1e10_W_per_m_K2_s": {"300 K": 9.7, "600 K": 9.9, "900 K": 9.1}, "doping_at_that_power_factor_per_cm3": {"300 K": 1e+21, "600 K": 1e+21, "900 K": 1e+21}, "seebeck_coefficient_at_that_power_factor_microvolt_per_K": {"300 K": 219, "600 K": 293, "900 K": 328}, "gap_of_these_bands_eV": 6.75}, "ground_state": {"method": "r²SCAN", "program": "dft", "energy_above_hull_meV_per_atom": 28, "magnetic_order": "none"}, "notes_on_the_results": {"notes": ["The holes are so heavy that they may hop rather than move in bands, which the calculation assumes.", "The bands have a gap of 6.75 eV, against a gap of 6.76 eV without spin–orbit coupling.", "Within 0.3 eV of their top, the valence bands have maxima at the zone-boundary point k = (0.5, 0, 0.5) (one valley), at a point near k = (0, 0, 0.32) (one valley), at the zone-boundary point k = (0.5, 0, 0) (one valley, shared by 2 bands, 0.07 eV lower), at the zone-boundary point k = (0, 0, 0.5) (one valley, 0.09 eV lower) and further off at other points. Here k is in the reciprocal axes of the conventional cell. Valleys with a barrier of under 15 meV between them count as one. Where two bands cross, the interpolation can make the crossing look like a valley.", "The sums count the calculated bands' states within 1.2 eV of the band edges, with BoltzTraP2's limit on the Fermi function's argument (fd._FD_XMAX) set to 60. For the second set, our script finds the mean squared velocity at each energy in bins of 0.005 meV, on up to eight randomly shifted k-meshes.", "BoltzTraP2 interpolated the bands from 241 k-points that symmetry leaves distinct, and misses further points near the edges by about 2 meV. The crystal's lattice planes lie up to 8.8 Å apart, so each k-point near a band edge was put on a line of 12 across the zone, at right angles to those planes. As a check, the sums were repeated with lines of half as many, and with a Fourier series that is smoother from one line to the next, each time with other random shifts. That changes the given tables of Seebeck coefficients and conductivities by 5% or less, with a coefficient's size taken as at least 86 μV/K and at most 500.", "The highest power factor is sought among the dopings of 10¹⁷ to 10²¹ per cm³ that give the coefficient the carriers' own sign, and leave the Fermi level within 0.5 eV of the gap. At 300, 600 and 900 K it is still rising at one of those limits.", "The remaining notes are on the crystal's structure and ground state.", "Only estimates put some other structures of this formula higher, so one may still be lower. They rest partly on a stored DFT result in the DFT code's r²SCAN+rVV10, shifted by a fit to the scale of the DFT code's r²SCAN, and partly on structures that a learned potential relaxed, and DFT didn't."]}, "run_times": {"this_property": ["r²SCAN+SOC single point with band energies, 3 runs (24 atoms, 24 k-points): from 23 s (bands at 30 k-points) to 41 s (bands at 65 k-points) on 16 vCPUs (AMD EPYC), summing to 88 s.", "r²SCAN+SOC single point with band energies (24 atoms, 24 k-points, bands at 171 k-points): 2.8 min on 16 vCPUs (Intel Xeon).", "BoltzTraP2, band interpolation and Boltzmann transport, 3 runs (24 atoms, 16 bands): from 30 s (241 irreducible k-points) to 36 s (153 irreducible k-points) on 4 vCPUs (AMD EPYC), summing to 1.7 min.", "BoltzTraP2, band interpolation and search for valleys (24 atoms, 16 bands, 76 irreducible k-points): 2 s on 4 vCPUs (AMD EPYC).", "Together these used 75 vCPU-minutes."]}}